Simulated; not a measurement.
{"formula": "ScPO4·2H2O", "space_group": "P2_1/c", "property": "dielectric response", "method": {"name": "r²SCAN perturbation theory, at 0 K", "program": "dft", "known_error": "In our tests against measurements, in r²SCAN, electronic permittivities under 5, in transition metals' compounds, were typically 10% off (4 crystals), and static ones under 20 were 4% off (85, mostly measured at room temperature), but no tested crystal was molecular or hydrogen-bonded."}, "notes": ["Harmonic stretches of bonds to H lie several per cent above the real ones.", "Any group that turns in the real crystal, and would add to the static permittivity, is held here in one orientation.", "The indices and the reflectance, at normal incidence, hold well below the gap and above the vibrations, and the polarisability is by Clausius and Mossotti's relation. A single permittivity is a mean over directions, and the single index and the reflectance follow from the mean electronic permittivity. The principal indices are listed lowest first, and the birefringence is their spread.", "Tensors have x along a and y in the plane of a and b, and a Born tensor is that of the atom at its site's listed position, with a row for each direction of the field. An element's sites are numbered in the structure's order.", "The listed frequencies are harmonic, at Γ and transverse, with each degenerate set given once. Stability away from Γ wasn't calculated.", "The remaining notes are on the crystal's structure and ground state.", "The gap in r²SCAN is typically 20 to 30% too narrow, by our tests."], "values": {"static_permittivity": 6.49, "electronic_permittivity": 2.63, "ionic_permittivity": 3.86, "refractive_index": 1.62, "principal_refractive_indices": [1.599, 1.627, 1.637], "birefringence": 0.038, "reflectance_below_the_gap": 0.056, "electronic_polarisability_Å3_per_formula_unit": 10.4, "static_permittivity_tensor": [[6.84, 0, -0.18], [0, 6.34, 0], [-0.18, 0, 6.29]], "electronic_permittivity_tensor": [[2.68, 0, 0.01], [0, 2.65, 0], [0.01, 0, 2.56]], "born_charges_e": [{"site": "Sc", "mean": 3.86, "tensor": [[3.83, -0.16, 0.01], [-0.17, 4.0, 0.37], [0.2, 0.24, 3.77]]}, {"site": "H1", "mean": 0.66, "tensor": [[0.56, -0.39, 0], [-0.49, 1.12, -0.06], [0.01, -0.04, 0.29]]}, {"site": "H2", "mean": 0.58, "tensor": [[0.47, -0.08, -0.2], [-0.08, 0.34, 0.04], [-0.35, 0.07, 0.94]]}, {"site": "H3", "mean": 0.66, "tensor": [[1.28, -0.09, 0.19], [-0.24, 0.36, -0.06], [0.08, -0.03, 0.34]]}, {"site": "H4", "mean": 0.59, "tensor": [[0.85, -0.36, 0.03], [-0.37, 0.53, 0.02], [0.11, 0.01, 0.38]]}, {"site": "P", "mean": 3.91, "tensor": [[3.85, 0.17, 0.06], [-0.05, 3.94, 0.46], [-0.09, -0.21, 3.92]]}, {"site": "O1", "mean": -1.97, "tensor": [[-2.64, 0.68, 0.6], [0.57, -1.96, -0.38], [0.59, -0.32, -1.31]]}, {"site": "O2", "mean": -1.94, "tensor": [[-1.28, -0.27, -0.04], [-0.2, -1.27, 0.23], [-0.11, 0.29, -3.26]]}, {"site": "O3", "mean": -1.27, "tensor": [[-1.72, 0.05, -0.02], [0.21, -1.41, -0.06], [0, -0.05, -0.69]]}, {"site": "O4", "mean": -1.94, "tensor": [[-1.63, -0.22, -0.05], [-0.28, -3.16, 0.05], [0.01, 0.16, -1.04]]}, {"site": "O5", "mean": -1.15, "tensor": [[-1.07, -0.11, -0.05], [-0.14, -0.78, -0.06], [0.09, 0.07, -1.61]]}, {"site": "O6", "mean": -1.98, "tensor": [[-2.5, 0.95, -0.52], [0.9, -1.7, 0.43], [-0.53, 0.33, -1.74]]}], "infrared_active_frequencies_cm-1": [86, 87, 117, 118, 128, 165, 168, 185, 186, 197, 202, 216, 223, 234, 255, 257, 259, 271, 292, 313, 323, 326, 347, 375, 386, 407, 408, 434, 449, 460, 466, 513, 523, 550, 554, 559, 577, 579, 596, 638, 642, 674, 680, 704, 712, 729, 735, 805, 812, 994, 997, 1000, 1005, 1007, 1010, 1104, 1115, 1649, 1650, 1659, 1667, 3269, 3308, 3413, 3414, 3455, 3457, 3539, 3552], "permittivity_that_each_adds": [0.31, 0.0, 0.07, 0.03, 0.01, 0.0, 0.08, 0.0, 0.03, 0.07, 0.0, 0.03, 0.0, 0.02, 0.06, 0.06, 0.0, 0.02, 0.49, 0.25, 0.42, 0.26, 0.31, 0.0, 0.02, 0.0, 0.1, 0.03, 0.03, 0.01, 0.0, 0.01, 0.0, 0.02, 0.06, 0.05, 0.0, 0.07, 0.11, 0.01, 0.04, 0.06, 0.05, 0.0, 0.0, 0.0, 0.03, 0.03, 0.02, 0.13, 0.02, 0.01, 0.12, 0.1, 0.09, 0.01, 0.0, 0.01, 0.0, 0.01, 0.0, 0.02, 0.0, 0.0, 0.02, 0.01, 0.0, 0.01, 0.0], "other_optical_frequencies_cm-1": [48, 72, 81, 84, 94, 111, 133, 133, 154, 157, 176, 182, 189, 202, 205, 222, 228, 253, 255, 263, 277, 303, 309, 317, 330, 334, 381, 385, 413, 425, 430, 449, 462, 473, 504, 505, 552, 559, 567, 570, 572, 618, 642, 645, 666, 702, 730, 732, 745, 759, 808, 811, 995, 996, 1001, 1001, 1011, 1023, 1036, 1107, 1649, 1655, 1656, 1665, 3269, 3290, 3413, 3413, 3458, 3465, 3540, 3549], "highest_polar_longitudinal_frequency_cm-1": 3568}, "measured": ["Measured: refractive index 1.59 (kolbeckite, at 589 nm)."], "structure": {"cell": {"a": 5.423, "b": 10.295, "c": 10.239, "beta": 119.6}, "sites": [["Sc", "4e", 0.1201, 0.1733, 0.2047], ["H", "4e", 0.0959, 0.0435, 0.7543], ["H", "4e", 0.3607, 0.1616, 0.5248], ["H", "4e", 0.3599, 0.5454, 0.2899], ["H", "4e", 0.412, 0.6897, 0.0226], ["P", "4e", 0.269, 0.6457, 0.6792], ["O", "4e", 0.0783, 0.6777, 0.747], ["O", "4e", 0.1454, 0.7046, 0.5212], ["O", "4e", 0.1601, 0.5475, 0.2639], ["O", "4e", 0.2935, 0.497, 0.6735], ["O", "4e", 0.4023, 0.1495, 0.4432], ["O", "4e", 0.4347, 0.2046, 0.7188]], "relaxed_in": "r²SCAN", "starting_structure": "a measured one from the Crystallography Open Database"}, "ground_state": {"method": "r²SCAN", "program": "dft", "energy_above_hull_meV_per_atom": 3, "magnetic_order": "none"}, "notes_on_the_results": {"notes": ["Of the 3.86 that the ions add to the mean permittivity, 0.49 comes from the vibration at 292 cm⁻¹ (kinetic energy 47% Sc and 46% O), 0.42 from that at 323 cm⁻¹ (60% O and 27% Sc) and 0.31 from that at 347 cm⁻¹ (55% Sc and 40% O). The lowest vibration that adds 0.1 or more is at 86 cm⁻¹ (93% O), and adds 0.31. The polar vibrations' mean frequency, weighted by what each adds and taken over inverse squares, is 220 cm⁻¹.", "The lowest optical vibration's kinetic energy is 62% O and 26% Sc, and the highest one's 94% H.", "The structure's symmetry forbids piezoelectricity."]}, "run_times": {"this_property": ["r²SCAN DFPT Γ-point phonons, permittivity and Born charges with their ground state (48 atoms, 24 k-points, further k-points of its own for the field's response): 2.9 min on 16 vCPUs (Intel Xeon)."]}}